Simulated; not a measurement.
{"material": "amorphous Al₀.₈Hf₀.₂O₁.₆ on Si", "family": "amorphous insulators on silicon, germanium and other cubic channels", "design": {"channel": "Si", "host": "Al", "guest": "Hf", "share": 0.2, "nitrogen": 0}, "what": "one periodic stack of amorphous Al₀.₈Hf₀.₂O₁.₆ and Si(001), with two interfaces", "formula": "Al40Hf10O96Si88", "method": "A stack is periodic, with two abrupt interfaces on Si(001), and has no native oxide, interlayer, hydrogen or fixed charge. The insulator has just enough extra anions to take the electrons of the faces' cut bonds. The insulator was melted and quenched between the faces by the learned potential PET-MAD, with every mass set to 25 u, under restraints that keep the channel whole, its back bonds free of anions, the anions apart and the film unpolarised. Then r²SCAN relaxed it for up to about eight steps at one k-point, with the channel's inner planes held, and lined up the two sides by the potentials at their atoms. The insulator's edges are medians over 6 cells of the glass alone, which PET-MAD quenched and r²SCAN relaxed. They are from PBE0 with 1/ε∞ of exact exchange, in one snapshot of PET-MAD's zero-point and 300 K vibrations. The channel's edges are HSE06's at r²SCAN's lattice, with the valence edge raised as spin–orbit coupling raises r²SCAN's. The code is our DFT code, but for the channel's lattice and spin–orbit shift and the glass's ε∞, which are VASP's.", "check_against_measurements": {"summary": "This method failed its check, against internal photoemission from one group on 12 channels and photoemission from seven groups on silicon. Between channels, a change in the insulator's conduction edge over the channel's valence edge was 0.68 eV off (root mean square), where 0.5 was allowed and predicting no change gives 0.70. A change of insulator was 0.69 eV off for electrons, against 0.64, and 0.87 for holes, against 0.92. Without silica, both were about twice as far off as predicting no change. Against internal photoemission, the conduction edges of insulators other than silica lay 0.5 eV too low on silicon, on average, and 0.5 eV too high on germanium. Barriers for holes were 0.7 eV too high on average, and Al₂O₃'s and HfO₂'s on silicon 0.9 to 2.3 eV too high. Nine of the alloy channels weren't compared, SiGe among them. The channel's gap, which the barrier for electrons subtracts, is unchecked, as are the density, the permittivity and the bonds.", "properties": {}}, "caveats": ["The potential feels no long-range field, and it sets where the ions near the interface end up, and so the interface's dipole. Melting eight pairs again in r²SCAN moved their mean barriers by up to 0.7 eV, and the standard errors leave that out.", "A stack has a gap if r²SCAN gives it over 0.3 eV at its one k-point. The others are averaged in, and the mean is unsound if they are the majority.", "By our own rule, a cell is partly crystallised if its cations' strongest Bragg peak is over half a perfect crystal's. Glassy ones have 0.15 to 0.4 of it, and some lie between.", "The hybrid's gaps of these glasses can miss those of real films by about 2 eV either way. Silica's is 9.9 eV against a measured 8.9 (Afanas'ev and Stesmans, 2000)."], "why_null": "On silicon, melts by this potential put the conduction edges of Al₂O₃, AlN and ZrO₂ 0.9 to 1.7 eV below those from internal photoemission, so such melts' barriers are left null where the cations are mostly Al or mostly Zr.", "against_photoemission": "This very pair wasn't compared. In the check's Al₂O₃ on Si, the insulator's conduction edge over the channel's valence edge is 1.37 eV below the median of 4 series of measurements (whose values span 0.6 eV), and the barrier for holes is 1.87 eV above the median of 6 series of measurements (whose values span 1.0 eV). This design may miss by another amount.", "this_stack": {"electron_barrier_ev": null, "hole_barrier_ev": null, "r2scan_gap_at_one_k_point_ev": 1.121}, "mean_of_all_stacks": {"electron_barrier_ev": null, "hole_barrier_ev": null, "percent_with_a_gap": 100.0}, "partly_crystallised": false, "strongest_bragg_peak_of_the_cations": 0.179, "mean_atom_of_the_channel_faces": {"bonds_to_insulator_anions": 2.0, "bonds_to_insulator_cations": 0.0, "bonds_along_the_face": 0.0, "share_with_under_four_bonds": 0.0}, "largest_force_left_ev_angstrom": 0.749, "quench_ps": 13.8, "structure_from_learned_potential": {"lattice_angstrom": [[10.88, 0.0, 0.0], [0.0, 10.88, 0.0], [0.0, 0.0, 30.809]], "sites_fractional": [["Si", 0.9673, 0.995, 0.4425], ["Si", 0.2733, 0.2591, 0.4421], ["Si", 0.9828, 0.4496, 0.4465], ["Si", 0.2615, 0.7764, 0.4412], ["Si", 0.4666, 0.994, 0.4453], ["Si", 0.7615, 0.253, 0.4379], ["Si", 0.4701, 0.4766, 0.4461], ["Si", 0.7681, 0.7817, 0.4487], ["Si", 0.1248, 0.3645, 0.3978], ["Si", 0.3738, 0.1245, 0.3951], ["Si", 0.1155, 0.8817, 0.3997], ["Si", 0.3701, 0.6244, 0.4008], ["Si", 0.619, 0.3768, 0.4004], ["Si", 0.8677, 0.1206, 0.3922], ["Si", 0.6225, 0.8814, 0.403], ["Si", 0.8776, 0.623, 0.4076], ["Si", 0.9995, 0.2461, 0.3519], ["Si", 0.2443, 0.9991, 0.3533], ["Si", 0.9972, 0.7456, 0.3567], ["Si", 0.2481, 0.4995, 0.3547], ["Si", 0.5015, 0.2518, 0.3534], ["Si", 0.7411, 0.9946, 0.3524], ["Si", 0.5004, 0.7497, 0.3564], ["Si", 0.7508, 0.503, 0.3574], ["Si", 0.125, 0.125, 0.309], ["Si", 0.375, 0.375, 0.309], ["Si", 0.125, 0.625, 0.309], ["Si", 0.375, 0.875, 0.309], ["Si", 0.625, 0.125, 0.309], ["Si", 0.875, 0.375, 0.309], ["Si", 0.625, 0.625, 0.309], ["Si", 0.875, 0.875, 0.309], ["Si", 0.0, 0.0, 0.2649], ["Si", 0.25, 0.25, 0.2649], ["Si", 0.0, 0.5, 0.2649], ["Si", 0.25, 0.75, 0.2649], ["Si", 0.5, 0.0, 0.2649], ["Si", 0.75, 0.25, 0.2649], ["Si", 0.5, 0.5, 0.2649], ["Si", 0.75, 0.75, 0.2649], ["Si", 0.125, 0.375, 0.2207], ["Si", 0.375, 0.125, 0.2207], ["Si", 0.125, 0.875, 0.2207], ["Si", 0.375, 0.625, 0.2207], ["Si", 0.625, 0.375, 0.2207], ["Si", 0.875, 0.125, 0.2207], ["Si", 0.625, 0.875, 0.2207], ["Si", 0.875, 0.625, 0.2207], ["Si", 0.0, 0.25, 0.1766], ["Si", 0.25, 0.0, 0.1766], ["Si", 0.0, 0.75, 0.1766], ["Si", 0.25, 0.5, 0.1766], ["Si", 0.5, 0.25, 0.1766], ["Si", 0.75, 0.0, 0.1766], ["Si", 0.5, 0.75, 0.1766], ["Si", 0.75, 0.5, 0.1766], ["Si", 0.125, 0.125, 0.1324], ["Si", 0.375, 0.375, 0.1324], ["Si", 0.125, 0.625, 0.1324], ["Si", 0.375, 0.875, 0.1324], ["Si", 0.625, 0.125, 0.1324], ["Si", 0.875, 0.375, 0.1324], ["Si", 0.625, 0.625, 0.1324], ["Si", 0.875, 0.875, 0.1324], ["Si", 0.9994, 0.0024, 0.0867], ["Si", 0.2447, 0.2539, 0.0875], ["Si", 0.9994, 0.5015, 0.0856], ["Si", 0.2461, 0.7539, 0.0869], ["Si", 0.4974, 0.0013, 0.087], ["Si", 0.7512, 0.2507, 0.0887], ["Si", 0.4984, 0.5034, 0.0926], ["Si", 0.7472, 0.7529, 0.0864], ["Si", 0.1246, 0.3789, 0.0392], ["Si", 0.3687, 0.1263, 0.0444], ["Si", 0.1261, 0.8808, 0.0403], ["Si", 0.3788, 0.6242, 0.0481], ["Si", 0.6247, 0.3839, 0.0506], ["Si", 0.8735, 0.132, 0.0421], ["Si", 0.6225, 0.8836, 0.0405], ["Si", 0.8711, 0.6245, 0.0413], ["Si", 0.0148, 0.2343, 0.9956], ["Si", 0.2297, 0.0299, 0.9952], ["Si", 0.9687, 0.781, 0.0009], ["Si", 0.2868, 0.4809, 0.0014], ["Si", 0.4865, 0.2742, 0.0094], ["Si", 0.7647, 0.9962, 0.9958], ["Si", 0.518, 0.7267, 0.0032], ["Si", 0.7209, 0.5134, 0.9997], ["O", 0.708, 0.8825, 0.7156], ["Al", 0.7348, 0.2188, 0.5355], ["Al", 0.6602, 0.3868, 0.67], ["Al", 0.5685, 0.5883, 0.6254], ["O", 0.5806, 0.3644, 0.9031], ["O", 0.6341, 0.3408, 0.5473], ["O", 0.1568, 0.8643, 0.7875], ["Al", 0.3786, 0.4359, 0.6505], ["Al", 0.6652, 0.9966, 0.6035], ["O", 0.2965, 0.499, 0.8773], ["O", 0.5363, 0.4915, 0.6807], ["O", 0.7781, 0.3657, 0.7111], ["O", 0.39, 0.1998, 0.573], ["O", 0.7974, 0.9413, 0.6343], ["Al", 0.0176, 0.0297, 0.8601], ["Al", 0.601, 0.8375, 0.6781], ["Al", 0.2971, 0.8199, 0.5316], ["O", 0.2306, 0.0735, 0.6321], ["O", 0.7408, 0.0536, 0.9457], ["Al", 0.2636, 0.2285, 0.6128], ["Hf", 0.8974, 0.5155, 0.7326], ["O", 0.2371, 0.2021, 0.4926], ["Al", 0.6318, 0.5662, 0.7918], ["O", 0.8962, 0.8087, 0.7873], ["O", 0.9246, 0.4492, 0.7966], ["O", 0.2221, 0.7231, 0.9019], ["Hf", 0.7102, 0.2484, 0.9313], ["O", 0.6022, 0.618, 0.5679], ["Al", 0.7507, 0.2197, 0.7368], ["Al", 0.8491, 0.0802, 0.7961], ["O", 0.3855, 0.6844, 0.8417], ["Al", 0.0696, 0.5085, 0.8155], ["O", 0.5648, 0.8644, 0.8748], ["Al", 0.4346, 0.5922, 0.7194], ["O", 0.6205, 0.1575, 0.8786], ["Hf", 0.7249, 0.82, 0.7739], ["Al", 0.5982, 0.7573, 0.5353], ["O", 0.9512, 0.2743, 0.9486], ["O", 0.6749, 0.4535, 0.829], ["O", 0.3663, 0.883, 0.4492], ["O", 0.3094, 0.9142, 0.8579], ["O", 0.2656, 0.8504, 0.6556], ["O", 0.4101, 0.35, 0.8294], ["O", 0.9095, 0.6077, 0.6777], ["Al", 0.1684, 0.5654, 0.9058], ["O", 0.7246, 0.9793, 0.81], ["O", 0.6248, 0.626, 0.9894], ["Al", 0.8088, 0.366, 0.8238], ["O", 0.0517, 0.4146, 0.4935], ["O", 0.0074, 0.0902, 0.4816], ["O", 0.2292, 0.3915, 0.6267], ["Hf", 0.4916, 0.1296, 0.6845], ["O", 0.8677, 0.3522, 0.4538], ["Hf", 0.2383, 0.262, 0.8392], ["Al", 0.3849, 0.8322, 0.7388], ["O", 0.314, 0.4883, 0.7023], ["Al", 0.2364, 0.9902, 0.6814], ["O", 0.7966, 0.6087, 0.8838], ["Hf", 0.0526, 0.2408, 0.5139], ["Hf", 0.3935, 0.6484, 0.9109], ["O", 0.2548, 0.981, 0.5482], ["O", 0.0185, 0.5212, 0.9175], ["Al", 0.5503, 0.4782, 0.5461], ["O", 0.4749, 0.8711, 0.783], ["O", 0.583, 0.218, 0.9744], ["O", 0.4518, 0.8061, 0.5332], ["Al", 0.8656, 0.5434, 0.6272], ["O", 0.0447, 0.874, 0.871], ["O", 0.1189, 0.13, 0.9855], ["O", 0.1337, 0.6319, 0.6472], ["O", 0.7945, 0.8314, 0.8917], ["O", 0.6445, 0.7074, 0.8194], ["O", 0.7245, 0.1808, 0.4817], ["Al", 0.9773, 0.3726, 0.9027], ["O", 0.3712, 0.9928, 0.7138], ["O", 0.0749, 0.4488, 0.7087], ["O", 0.1128, 0.0305, 0.7154], ["O", 0.7423, 0.4393, 0.9534], ["O", 0.2252, 0.7745, 0.5805], ["O", 0.1178, 0.2309, 0.5763], ["Al", 0.6716, 0.7261, 0.876], ["O", 0.8498, 0.09, 0.7332], ["O", 0.262, 0.552, 0.9554], ["O", 0.5067, 0.5183, 0.4945], ["O", 0.2167, 0.7467, 0.4898], ["Al", 0.3656, 0.5167, 0.8209], ["O", 0.9736, 0.4203, 0.6214], ["O", 0.993, 0.8228, 0.7045], ["O", 0.3877, 0.373, 0.9885], ["Hf", 0.9353, 0.006, 0.6783], ["O", 0.8735, 0.8873, 0.4607], ["Hf", 0.7095, 0.9936, 0.8779], ["O", 0.7865, 0.2334, 0.7933], ["O", 0.2311, 0.1525, 0.7908], ["Al", 0.445, 0.8381, 0.836], ["O", 0.6823, 0.8645, 0.5693], ["Al", 0.2834, 0.0388, 0.8948], ["Al", 0.1829, 0.8002, 0.8504], ["Al", 0.5435, 0.2623, 0.5899], ["Al", 0.0092, 0.7427, 0.6533], ["O", 0.8259, 0.3515, 0.8809], ["Al", 0.1898, 0.9289, 0.6019], ["Al", 0.0319, 0.7844, 0.7592], ["O", 0.6484, 0.1282, 0.5733], ["O", 0.5577, 0.9802, 0.6481], ["Al", 0.2721, 0.707, 0.6293], ["O", 0.3662, 0.1748, 0.8806], ["O", 0.0068, 0.0562, 0.8025], ["O", 0.4, 0.6131, 0.6333], ["O", 0.4793, 0.5445, 0.7743], ["O", 0.0428, 0.8994, 0.6296], ["O", 0.0516, 0.6209, 0.7605], ["O", 0.4619, 0.064, 0.4921], ["Al", 0.973, 0.2603, 0.604], ["O", 0.8982, 0.6944, 0.6061], ["O", 0.8659, 0.8874, 0.9909], ["Al", 0.497, 0.2667, 0.8689], ["O", 0.2204, 0.4797, 0.7923], ["O", 0.4438, 0.7579, 0.9592], ["O", 0.8682, 0.0852, 0.8657], ["O", 0.0035, 0.7361, 0.9529], ["O", 0.482, 0.4224, 0.5989], ["O", 0.7177, 0.4864, 0.6293], ["O", 0.1459, 0.1154, 0.8766], ["O", 0.5956, 0.1917, 0.7293], ["Al", 0.1083, 0.4679, 0.6529], ["Al", 0.6869, 0.4874, 0.8927], ["O", 0.6543, 0.7267, 0.6413], ["O", 0.5722, 0.6087, 0.8973], ["O", 0.2864, 0.9964, 0.9486], ["O", 0.9459, 0.1597, 0.6461], ["O", 0.494, 0.7478, 0.7067], ["O", 0.7428, 0.6073, 0.7522], ["O", 0.0806, 0.3667, 0.8553], ["Hf", 0.9466, 0.7152, 0.8939], ["Al", 0.1414, 0.0301, 0.7724], ["Al", 0.7736, 0.7932, 0.609], ["O", 0.6971, 0.7366, 0.4914], ["Al", 0.1947, 0.5474, 0.7369], ["O", 0.8897, 0.2435, 0.5539], ["O", 0.6103, 0.248, 0.645], ["O", 0.0784, 0.6443, 0.8479], ["Al", 0.3432, 0.1065, 0.527], ["O", 0.3783, 0.2552, 0.6598], ["O", 0.2945, 0.6901, 0.7391], ["O", 0.3698, 0.3666, 0.4548]]}, "structure_after_r2scan": {"lattice_angstrom": [[10.88, 0.0, 0.0], [0.0, 10.88, 0.0], [0.0, 0.0, 30.809]], "sites_fractional": [["Si", 0.9698, 0.9948, 0.4403], ["Si", 0.2757, 0.2636, 0.4378], ["Si", 0.9853, 0.4518, 0.4446], ["Si", 0.2629, 0.7756, 0.4404], ["Si", 0.4682, 0.9937, 0.4412], ["Si", 0.7662, 0.2519, 0.4364], ["Si", 0.4744, 0.4784, 0.4441], ["Si", 0.7739, 0.7803, 0.4468], ["Si", 0.1244, 0.3673, 0.3958], ["Si", 0.3756, 0.1254, 0.3924], ["Si", 0.117, 0.8804, 0.3992], ["Si", 0.3727, 0.6261, 0.4002], ["Si", 0.6235, 0.3778, 0.4002], ["Si", 0.8687, 0.1196, 0.3908], ["Si", 0.6249, 0.8793, 0.4026], ["Si", 0.8796, 0.6228, 0.4063], ["Si", 0.9997, 0.2464, 0.3511], ["Si", 0.2444, 0.9984, 0.3524], ["Si", 0.998, 0.7462, 0.3557], ["Si", 0.2506, 0.501, 0.3539], ["Si", 0.5045, 0.2542, 0.3525], ["Si", 0.741, 0.9936, 0.3516], ["Si", 0.5016, 0.7505, 0.3557], ["Si", 0.7524, 0.5033, 0.3564], ["Si", 0.125, 0.125, 0.309], ["Si", 0.375, 0.375, 0.309], ["Si", 0.125, 0.625, 0.309], ["Si", 0.375, 0.875, 0.309], ["Si", 0.625, 0.125, 0.309], ["Si", 0.875, 0.375, 0.309], ["Si", 0.625, 0.625, 0.309], ["Si", 0.875, 0.875, 0.309], ["Si", 0.0, 0.0, 0.2649], ["Si", 0.25, 0.25, 0.2649], ["Si", 0.0, 0.5, 0.2649], ["Si", 0.25, 0.75, 0.2649], ["Si", 0.5, 0.0, 0.2649], ["Si", 0.75, 0.25, 0.2649], ["Si", 0.5, 0.5, 0.2649], ["Si", 0.75, 0.75, 0.2649], ["Si", 0.125, 0.375, 0.2207], ["Si", 0.375, 0.125, 0.2207], ["Si", 0.125, 0.875, 0.2207], ["Si", 0.375, 0.625, 0.2207], ["Si", 0.625, 0.375, 0.2207], ["Si", 0.875, 0.125, 0.2207], ["Si", 0.625, 0.875, 0.2207], ["Si", 0.875, 0.625, 0.2207], ["Si", 0.0, 0.25, 0.1766], ["Si", 0.25, 0.0, 0.1766], ["Si", 0.0, 0.75, 0.1766], ["Si", 0.25, 0.5, 0.1766], ["Si", 0.5, 0.25, 0.1766], ["Si", 0.75, 0.0, 0.1766], ["Si", 0.5, 0.75, 0.1766], ["Si", 0.75, 0.5, 0.1766], ["Si", 0.125, 0.125, 0.1324], ["Si", 0.375, 0.375, 0.1324], ["Si", 0.125, 0.625, 0.1324], ["Si", 0.375, 0.875, 0.1324], ["Si", 0.625, 0.125, 0.1324], ["Si", 0.875, 0.375, 0.1324], ["Si", 0.625, 0.625, 0.1324], ["Si", 0.875, 0.875, 0.1324], ["Si", 0.001, 0.0002, 0.0862], ["Si", 0.2476, 0.251, 0.0873], ["Si", 0.0012, 0.5003, 0.0854], ["Si", 0.2482, 0.7514, 0.0864], ["Si", 0.4999, 0.9975, 0.087], ["Si", 0.7536, 0.2488, 0.089], ["Si", 0.5, 0.5024, 0.0915], ["Si", 0.7486, 0.7515, 0.0857], ["Si", 0.1265, 0.3759, 0.0388], ["Si", 0.3719, 0.1212, 0.0444], ["Si", 0.1282, 0.8782, 0.0391], ["Si", 0.3792, 0.6219, 0.0458], ["Si", 0.6294, 0.3808, 0.0502], ["Si", 0.874, 0.1299, 0.0414], ["Si", 0.6245, 0.8815, 0.0386], ["Si", 0.8732, 0.6224, 0.0402], ["Si", 0.017, 0.2298, 0.9958], ["Si", 0.2322, 0.029, 0.995], ["Si", 0.9716, 0.778, 0.9995], ["Si", 0.2938, 0.4684, 0.001], ["Si", 0.4958, 0.2644, 0.0102], ["Si", 0.7704, 0.9936, 0.9937], ["Si", 0.5223, 0.7222, 0.0015], ["Si", 0.7241, 0.5094, 0.9987], ["O", 0.7112, 0.8713, 0.7146], ["Al", 0.7379, 0.2157, 0.5329], ["Al", 0.6743, 0.3852, 0.6683], ["Al", 0.5766, 0.5864, 0.6244], ["O", 0.5905, 0.3594, 0.8999], ["O", 0.6404, 0.3396, 0.5447], ["O", 0.1953, 0.874, 0.7572], ["Al", 0.387, 0.432, 0.6458], ["Al", 0.6728, 0.9965, 0.6028], ["O", 0.3118, 0.4862, 0.8724], ["O", 0.5499, 0.49, 0.6788], ["O", 0.7977, 0.3621, 0.7075], ["O", 0.3954, 0.2038, 0.5654], ["O", 0.8066, 0.9408, 0.6323], ["Al", 0.0447, 0.0097, 0.8511], ["Al", 0.5957, 0.8336, 0.6792], ["Al", 0.3134, 0.8241, 0.5276], ["O", 0.2435, 0.068, 0.6226], ["O", 0.7518, 0.0492, 0.9426], ["Al", 0.2725, 0.2289, 0.6057], ["Hf", 0.9162, 0.5101, 0.729], ["O", 0.2377, 0.2065, 0.4874], ["Al", 0.6471, 0.5607, 0.7885], ["O", 0.9309, 0.8051, 0.7799], ["O", 0.9414, 0.4405, 0.794], ["O", 0.2321, 0.7012, 0.9089], ["Hf", 0.7171, 0.2442, 0.9312], ["O", 0.6093, 0.6186, 0.5665], ["Al", 0.7685, 0.2166, 0.7339], ["Al", 0.8723, 0.0698, 0.7923], ["O", 0.3773, 0.6888, 0.8425], ["Al", 0.0842, 0.4925, 0.8153], ["O", 0.5824, 0.8628, 0.8681], ["Al", 0.4423, 0.5833, 0.7175], ["O", 0.6419, 0.1541, 0.8745], ["Hf", 0.7574, 0.8071, 0.7696], ["Al", 0.6103, 0.7562, 0.5334], ["O", 0.9523, 0.2681, 0.9483], ["O", 0.6911, 0.4468, 0.8251], ["O", 0.3633, 0.8873, 0.4479], ["O", 0.3215, 0.9064, 0.8603], ["O", 0.2805, 0.8397, 0.6674], ["O", 0.4269, 0.3381, 0.825], ["O", 0.9258, 0.602, 0.6739], ["Al", 0.1801, 0.5429, 0.9031], ["O", 0.7454, 0.9683, 0.8046], ["O", 0.6267, 0.6194, 0.9866], ["Al", 0.824, 0.3571, 0.8213], ["O", 0.0577, 0.4263, 0.4912], ["O", 0.0113, 0.0905, 0.4789], ["O", 0.2368, 0.3893, 0.622], ["Hf", 0.5047, 0.1354, 0.682], ["O", 0.8796, 0.3429, 0.4542], ["Hf", 0.2525, 0.2543, 0.8361], ["Al", 0.3528, 0.815, 0.7366], ["O", 0.3295, 0.4686, 0.6996], ["Al", 0.2507, 0.9963, 0.6744], ["O", 0.8096, 0.6018, 0.8802], ["Hf", 0.0527, 0.2479, 0.5078], ["Hf", 0.4068, 0.6283, 0.9112], ["O", 0.2563, 0.9848, 0.5376], ["O", 0.0273, 0.5129, 0.917], ["Al", 0.5591, 0.4785, 0.5441], ["O", 0.4475, 0.8676, 0.7786], ["O", 0.5872, 0.211, 0.9724], ["O", 0.4672, 0.8096, 0.5265], ["Al", 0.8737, 0.5431, 0.6239], ["O", 0.0729, 0.8539, 0.8639], ["O", 0.1217, 0.1279, 0.9834], ["O", 0.1452, 0.6336, 0.6399], ["O", 0.8127, 0.8243, 0.8865], ["O", 0.6599, 0.705, 0.8143], ["O", 0.726, 0.1767, 0.4793], ["Al", 0.984, 0.3646, 0.9026], ["O", 0.3739, 0.0327, 0.7085], ["O", 0.0876, 0.439, 0.7027], ["O", 0.12, 0.0512, 0.7031], ["O", 0.7478, 0.4352, 0.9521], ["O", 0.2594, 0.7948, 0.5816], ["O", 0.1235, 0.2321, 0.5702], ["Al", 0.6857, 0.7227, 0.8713], ["O", 0.8634, 0.0842, 0.7279], ["O", 0.2768, 0.5194, 0.9512], ["O", 0.5132, 0.5177, 0.4927], ["O", 0.2247, 0.7432, 0.4898], ["Al", 0.3773, 0.4999, 0.8168], ["O", 0.9824, 0.4225, 0.6157], ["O", 0.0018, 0.8243, 0.6952], ["O", 0.3963, 0.362, 0.9899], ["Hf", 0.9487, 0.0105, 0.6731], ["O", 0.877, 0.8875, 0.4591], ["Hf", 0.7296, 0.9881, 0.8727], ["O", 0.8107, 0.2245, 0.79], ["O", 0.2406, 0.1604, 0.7846], ["Al", 0.4526, 0.8376, 0.8323], ["O", 0.6869, 0.8629, 0.569], ["Al", 0.297, 0.0358, 0.8943], ["Al", 0.2188, 0.7734, 0.8587], ["Al", 0.5483, 0.2625, 0.5877], ["Al", 0.0209, 0.7443, 0.6451], ["O", 0.8364, 0.3459, 0.8788], ["Al", 0.1885, 0.9428, 0.5897], ["Al", 0.0595, 0.7801, 0.7476], ["O", 0.6524, 0.1254, 0.5712], ["O", 0.567, 0.98, 0.6479], ["Al", 0.2878, 0.7162, 0.6304], ["O", 0.3829, 0.1665, 0.8773], ["O", 0.0324, 0.0378, 0.7936], ["O", 0.4075, 0.6099, 0.6319], ["O", 0.4917, 0.5388, 0.7735], ["O", 0.0569, 0.8976, 0.6201], ["O", 0.0674, 0.6142, 0.7551], ["O", 0.4676, 0.0703, 0.4867], ["Al", 0.9797, 0.2631, 0.5982], ["O", 0.9006, 0.695, 0.6033], ["O", 0.8704, 0.8845, 0.9882], ["Al", 0.5139, 0.2575, 0.865], ["O", 0.2292, 0.4564, 0.7897], ["O", 0.453, 0.7496, 0.9557], ["O", 0.8944, 0.0664, 0.8569], ["O", 0.0061, 0.7338, 0.9509], ["O", 0.4902, 0.4237, 0.5956], ["O", 0.7266, 0.4875, 0.6271], ["O", 0.1623, 0.1054, 0.8711], ["O", 0.6126, 0.2007, 0.726], ["Al", 0.1171, 0.4699, 0.647], ["Al", 0.6995, 0.4809, 0.8895], ["O", 0.6561, 0.7264, 0.6416], ["O", 0.584, 0.6049, 0.8913], ["O", 0.2923, 0.9974, 0.9484], ["O", 0.9516, 0.161, 0.6392], ["O", 0.4854, 0.7438, 0.7056], ["O", 0.7605, 0.601, 0.7493], ["O", 0.0934, 0.3582, 0.8563], ["Hf", 0.9626, 0.7033, 0.8917], ["Al", 0.1637, 0.0393, 0.759], ["Al", 0.7753, 0.7922, 0.6094], ["O", 0.7107, 0.7309, 0.4905], ["Al", 0.206, 0.5231, 0.734], ["O", 0.8936, 0.245, 0.5492], ["O", 0.6266, 0.2513, 0.6408], ["O", 0.1035, 0.6241, 0.8484], ["Al", 0.3466, 0.1136, 0.5198], ["O", 0.3948, 0.2527, 0.6491], ["O", 0.2997, 0.6588, 0.7394], ["O", 0.3712, 0.3708, 0.4516]]}, "definitions": "The barrier for holes is the channel's valence edge less the insulator's, and that for electrons is the insulator's conduction edge less the channel's. By our own rule, the glass's valence edge passes over one filled level for every 20 anions, which in oxides usually puts it 0.2 to 0.7 eV under the highest, and with nitrogen can put it further. Its conduction edge passes over up to as many empty levels that are spread over fewer than ten atoms.", "run_times": ["r²SCAN and HSE06 on the channel's crystal in our DFT code (8 atoms): 26 s on 16 vCPUs (Intel Xeon).", "melt, quench and vibrations of the glass with PET-MAD, 6 runs (117 atoms): 940 to 1,363 s each on 4 vCPUs (Intel Xeon).", "r²SCAN relaxation of the glass in our DFT code, 6 runs (117 atoms): 84 to 136 s each on 16 vCPUs (AMD EPYC).", "levels of the glass in our DFT code, once with HSE06 and twice with dielectric-dependent PBE0, 6 runs (117 atoms): 218 to 411 s each on 16 vCPUs (AMD EPYC).", "melt and quench of the insulator on the channel with PET-MAD, 10 runs (234 atoms): 643 to 3,903 s each on 16 vCPUs (AMD EPYC, Intel Xeon).", "r²SCAN relaxation of the stack in our DFT code, 10 runs (234 atoms): 98 to 256 s each on 16 vCPUs (AMD EPYC, Intel Xeon)."]}